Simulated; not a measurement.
{"formula": "LiSrBiCl6", "space_group": "P-31c", "property": "electric field gradients and quadrupole couplings", "method": {"name": "r²SCAN+rVV10", "program": "dft", "known_error": "In our tests on 74 crystals, 83 quadrupole couplings of various elements lay typically 10% from the measured ones, and within 25% four times in five, though small ones can be far off."}, "notes": ["The gradients are for atoms at rest. Vzz is the tensor's principal value of largest size. A coupling is the size of eQVzz/h, for the isotope's tabulated quadrupole moment Q (Stone, IAEA, INDC(NDS)-0833, 2021, and for Bi arXiv:2503.19488). The gradients are calculated with harder PAW data than usual, which can change the gradients at elements other than Bi by about a tenth.", "Spin–orbit coupling is left out, which can move the gradients at and beside Bi. In our tests it moved some heavy elements' by next to nothing, and Bi's in Bi₂Se₃ by over half.", "The remaining notes are on the crystal's structure and ground state.", "Without spin–orbit coupling, the gap in r²SCAN+rVV10 of a compound of Pb, Bi or Po can be far wider than the real one, as it is in PbTe and Bi₂Te₃.", "With spin–orbit coupling a gap in r²SCAN+rVV10 is usually too narrow, so it needn't be nearer the real one than the gap without."], "values": {"sites": {"Li": {"Vzz_1e21_V_per_m2": 0.011, "asymmetry": 0.0, "isotope": "7Li", "quadrupole_coupling_size_MHz": 0.011, "highest_NQR_line_MHz": 0.005}, "Sr": {"Vzz_1e21_V_per_m2": 2.35, "asymmetry": 0.0, "isotope": "87Sr", "quadrupole_coupling_size_MHz": 17.3, "highest_NQR_line_MHz": 2.89}, "Bi": {"Vzz_1e21_V_per_m2": 3.69, "asymmetry": 0.0, "Vzz_axis": "along c", "isotope": "209Bi", "quadrupole_coupling_size_MHz": 37.6, "highest_NQR_line_MHz": 6.27}, "Cl": {"Vzz_1e21_V_per_m2": 9.56, "asymmetry": 0.65, "isotope": "35Cl", "quadrupole_coupling_size_MHz": 18.9, "highest_NQR_line_MHz": 10.1}}}, "structure": {"cell": {"a": 6.992, "c": 11.545}, "sites": [["Li", "2b", 0, 0, 0], ["Sr", "2c", "1/3", "2/3", 0.25], ["Bi", "2d", "2/3", "1/3", 0.25], ["Cl", "12i", 0.0177, 0.3345, 0.6193]], "relaxed_in": "r²SCAN+rVV10", "starting_structure": "a calculated one from the Alexandria database"}, "ground_state": {"method": "r²SCAN+rVV10", "program": "dft", "energy_above_hull_meV_per_atom": 65, "magnetic_order": "none"}, "notes_on_the_results": {"notes": ["By Löwdin's projections, Bi's p orbital along the axis of Vzz holds 0.59 electrons, and the two across it 0.60 each on average. These counts move charge from anions to cations, so they compare only between sites with like neighbours, and to about 0.03 electron. In our tests an imbalance of under 0.2 electron followed the gradient poorly."]}, "run_times": {"this_property": ["r²SCAN+rVV10 single point with electric field gradients (18 atoms, 81 k-points, 800 eV cutoff): 2.1 min on 4 vCPUs (Intel Xeon).", "r²SCAN+rVV10 single point (18 atoms, 81 k-points): 34 s on 4 vCPUs (Intel Xeon).", "Together these used 11 vCPU-minutes."]}}